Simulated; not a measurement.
{"formula": "Cr2UO6", "space_group": "P-31m", "property": "phonon spectrum", "method": {"name": "harmonic phonons by finite displacements in r²SCAN+U", "program": "The DFT code for the forces and phonopy 4.13 for the interpolation, with our own scripts for the force constants and sums", "known_error": "In our tests of r²SCAN on magnetic insulators, mostly with a U, the highest optical frequency at Γ, without any longitudinal shift, was typically 1% from the measured one and at worst 35% (17 crystals), and the entropy, which lacks the spins' part, up to 22% too low (4)."}, "notes": ["The force constants are from frozen waves at 4 distinct wavevectors, on a superlattice that is at least 9 Å across.", "The LO–TO splitting is from Born charges and ε∞ found by perturbation theory with PBEsol+U, on the crystal as relaxed in PBEsol+U, with a U of 2.8 eV on Cr, so the longitudinal modes and the highest frequency are less sure than the rest.", "On a superlattice under 10 Å across the displacements may be off by 5% or more, since it has few of the long waves on which they rest.", "The sums over the modes are given whether or not the crystal survives to each temperature, and leave out anharmonicity, thermal expansion and the spins' part.", "An instability between the calculated wavevectors could be missed, as could a weak one to a uniform strain.", "The Debye temperature is that of a Debye spectrum with the same mean frequency, and can lie far from the usual one, which rests on the sound waves.", "The dispersion's lines are in the reciprocal axes of the conventional cell, and run from Γ up to the wave that doubles the primitive cell. A point with * is interpolated, which is least sure for the lowest branches, and can make a real mode imaginary. At ζ = 0 the longitudinal modes have their shift for that direction. On a superlattice under 10 Å across, a low mode with * can be off by half or more, as one was in our test of HfVGe.", "The vibrations are calculated without spin–orbit coupling, which can shift them with such heavy atoms.", "The remaining notes are on the crystal's structure and ground state.", "The measured crystal that matches it was made under high pressure, and may be only metastable at normal pressure.", "In our tests on oxides, the gap in r²SCAN with a U missed measured ones by 0.5 eV on average, and was about as often too wide as too narrow.", "With spin–orbit coupling a gap in r²SCAN+U is usually too narrow, so it needn't be nearer the real one than the gap without.", "r²SCAN+U can choose the wrong magnetic order, or give one to a crystal that really has none."], "values": {"has_imaginary_modes": false, "highest_frequency_cm-1": 739, "optical_frequencies_at_gamma_cm-1": [202, 231, 232, 232, 272, 272, 322, 322, 365, 365, 380, 412, 434, 447, 447, 461, 465, 465, 471, 471, 541, 541, 549, 728], "frequencies_at_zone_boundary_cm-1": {"L": [83, 128, 142, 160, 204, 233, 236, 265, 267, 302, 324, 347, 377, 393, 398, 417, 438, 455, 458, 478, 480, 484, 491, 542, 621, 641, 721], "M": [109, 134, 137, 144, 195, 196, 248, 257, 298, 329, 330, 346, 368, 385, 389, 399, 449, 459, 463, 465, 475, 480, 500, 542, 605, 671, 722], "A": [131, 131, 165, 165, 179, 212, 240, 240, 247, 351, 352, 352, 358, 358, 420, 447, 447, 463, 466, 466, 495, 495, 524, 525, 525, 718, 721]}, "dispersion_cm-1": {"(ζ, 0, 0)": {"ζ = 0": [0, 0, 0, 202, 231, 232, 238, 272, 272, 322, 328, 365, 365, 380, 412, 434, 447, 447, 461, 465, 465, 471, 504, 541, 549, 683, 728], "ζ = 1/4*": [65, 80, 114, 188, 200, 221, 230, 268, 278, 332, 341, 351, 359, 375, 404, 410, 441, 457, 462, 464, 470, 495, 515, 526, 574, 677, 728], "ζ = 1/2": [109, 134, 137, 144, 195, 196, 248, 257, 298, 329, 330, 346, 368, 385, 389, 399, 449, 459, 463, 465, 475, 480, 500, 542, 605, 671, 722]}, "(ζ, ζ, 0)": {"ζ = 0": [0, 0, 0, 202, 231, 232, 238, 272, 272, 322, 328, 365, 365, 380, 412, 434, 447, 447, 461, 465, 465, 471, 504, 541, 549, 683, 728], "ζ = 1/3*": [117, 117, 157, 167, 167, 181, 254, 290, 290, 333, 333, 356, 356, 374, 388, 429, 429, 434, 460, 468, 468, 498, 498, 540, 643, 643, 718], "ζ = 1/2": [109, 134, 137, 144, 195, 196, 248, 257, 298, 329, 330, 346, 368, 385, 389, 399, 449, 459, 463, 465, 475, 480, 500, 542, 605, 671, 722]}, "(0, 0, ζ)": {"ζ = 0": [0, 0, 0, 205, 231, 232, 232, 272, 272, 322, 322, 365, 365, 384, 412, 434, 447, 447, 465, 465, 471, 471, 541, 541, 549, 698, 728], "ζ = 1/4*": [72, 72, 111, 210, 210, 219, 239, 254, 254, 336, 336, 362, 365, 365, 420, 446, 447, 447, 466, 466, 481, 481, 535, 535, 539, 706, 727], "ζ = 1/2": [131, 131, 165, 165, 179, 212, 240, 240, 247, 351, 352, 352, 358, 358, 420, 447, 447, 463, 466, 466, 495, 495, 524, 525, 525, 718, 721]}}, "density_of_states": {"bin_width_cm-1": 40, "percent_of_modes": [0, 1, 5, 5, 6, 7, 7, 5, 9, 9, 7, 17, 8, 3, 1, 2, 3, 2, 3]}, "mean_frequency_cm-1": 374, "mean_frequency_by_element_cm-1": {"Cr": 311, "U": 162, "O": 430}, "debye_temperature_of_the_mean_frequency_K": 717, "widest_gap_cm-1": 0, "zero_point_energy_meV_per_atom": 69.5, "vibrational_free_energy_meV_per_atom": {"50 K": 69, "100 K": 68, "200 K": 62, "298 K": 48, "600 K": -30, "1000 K": -188}, "vibrational_entropy_J_per_K_mol_atoms": {"50 K": 0.7, "100 K": 3.1, "200 K": 10.1, "298 K": 16.7, "600 K": 31.6, "1000 K": 43.8}, "isochoric_heat_capacity_J_per_K_mol_atoms": {"50 K": 1.7, "100 K": 6.1, "200 K": 14.3, "298 K": 18.8, "600 K": 23.1, "1000 K": 24.2}, "isochoric_specific_heat_at_298_K_J_per_g_K": 0.386, "mean_on_site_force_constant_N_per_m": {"Cr": 339, "U": 529, "O": 194}, "rms_displacement_along_one_axis_at_298_K_Å": {"Cr": 0.056, "U": 0.049, "O": 0.073}, "rms_displacement_along_one_axis_at_0_K_Å": {"Cr": 0.036, "U": 0.024, "O": 0.054}, "rms_displacement_by_axis_at_298_K_Å": {"Cr": {"c": 0.058, "perpendicular to c": 0.055}, "U": {"c": 0.044, "perpendicular to c": 0.05}, "O": {"c": 0.075, "perpendicular to c": 0.072}}}, "structure": {"cell": {"a": 4.991, "c": 4.651}, "sites": [["Cr", "2c", "1/3", "2/3", 0], ["U", "1b", 0, 0, 0.5], ["O", "6k", 0.3405, 0, 0.2343]], "relaxed_in": "r²SCAN+U (U = 1 eV on Cr and 1 eV on uranium)", "starting_structure": "a measured one from the Crystallography Open Database"}, "ground_state": {"method": "r²SCAN+U", "program": "dft", "energy_above_hull_meV_per_atom": 0, "magnetic_order": "antiferromagnetic"}, "notes_on_the_results": {"notes": ["The optical frequencies at Γ are without the shift of the longitudinal modes, which takes none above the highest.", "The zone's boundary is listed only where a wave doubles the cell. The softest mode there has 75% of its kinetic energy on U, 15% on Cr and 11% on O, and moves the atoms mostly perpendicular to c. U moves furthest.", "The spectrum has no gap wider than 6 cm⁻¹.", "The forces are those of its calculated antiferromagnetic order at 0 K."]}, "run_times": {"this_property": ["r²SCAN+U single point, 29 runs (spin-polarised): from 59 s (18 atoms, 144 k-points) to 2.8 min (36 atoms, 72 k-points) on 16 vCPUs (AMD EPYC), summing to 56 min.", "PBEsol+U single point, 2 runs (18 atoms, spin-polarised): 9 s (48 k-points) and 29 s (256 k-points) on 4 vCPUs (AMD EPYC).", "PBEsol+U relaxation (18 atoms, 48 k-points, spin-polarised, 6 steps): 26 s on 4 vCPUs (AMD EPYC).", "PBEsol+U single point with band energies, 2 runs (18 atoms, 256 k-points, spin-polarised): 10 s (bands at 28 k-points) and 14 s (bands at 56 k-points) on 16 vCPUs (AMD EPYC).", "PBEsol+U DFPT permittivity and Born charges with their ground state (18 atoms, 150 k-points, 600-point k-mesh for the field's response in a reduced basis, spin-polarised): 3.1 min on 16 vCPUs (AMD EPYC).", "phonopy, phonon spectrum and thermal properties from given force constants (9 atoms): 4 s on 4 vCPUs (AMD EPYC).", "phonopy, phonon density of states from given force constants (9 atoms): 3 s on 4 vCPUs (AMD EPYC).", "phonopy, phonon dispersion from given force constants (9 atoms): 2 s on 4 vCPUs (AMD EPYC).", "Together these used 16 vCPU-hours."]}}